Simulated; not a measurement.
{"what": "The least recoil energy that knocks W off a surface, as in sputtering and in the ion step of plasma atomic layer etching", "surface": "bare W(110), then modified (added H: 18 in the cell, or 21.2 per nm²)", "kick": "It's given to the W atom, along the outward normal.", "series": "Other records change the material, its ending, the modifier, its coverage, the kicked atoms or the angle.", "method": "Born–Oppenheimer molecular dynamics in plane-wave PAW DFT, with r²SCAN in VASP, a cutoff of 400 eV and no dipole correction. It has a shifted 2×2 mesh, Gaussian smearing of 0.2 eV, whose free energy it follows, and the PAW files H and W.", "search": "The kicked atoms are given one common velocity, and the rest start still, at 0 K. Velocity Verlet moves them on VASP's forces, with no thermostat and a time step that keeps each move under about 0.1 Å. As bonds stretch, the electrons are solved again from spin-polarised starts, and a lower state is taken. A trial near the threshold then goes back to about where that state became the lower. The energy that it still gains is added to the outward motion of the kicked atoms and their ligands. A trial ends once the leading atom has turned back, or has come clear, with whatever it carries, by 2.5 Å more than the covalent radii's sum and at least 4 Å, or by 0.8 Å less once it's over the whole slab and pulled by under 0.2 eV/Å. One that does neither in 1.6 ps or 700 steps, or that nears the slab's next image, counts as not leaving. One that is clear counts as leaving if it has energy to spare. That is its kinetic energy along the normal, less the binding that remains and the numerical drift of the total energy, of which a hot molecule, or one with atoms that weren't kicked, is charged only its rise's share. The binding comes from the slab and the fragment calculated apart, each neutral and as it stands. Kicks are tried until one that takes it off and one that doesn't lie within 6%. That assumes that a stronger kick never does less, which can fail where the atom runs into others or can take them with it. Where that seemed likely, a weaker kick was tried too.", "limits": "This is one site and one direction, and counts only the first flight. What leaves is taken to be neutral, and the electrons stay in their lowest state that was found. Their total spin is free to change, which a real flight may be too quick for, and would then cost more. There are no vibrations, which would spread the threshold, and no spin–orbit coupling, which would lower it for a heavy open-shell atom. It isn't the ion energy at which sputtering begins, since an ion passes on only part of its energy, and that has to be turned outwards.", "check_against_measurements": "Three thresholds in r²SCAN were checked against electron-beam damage. A threshold's largest part is the energy to free an atom, which was checked by 24 elements' cohesive energies, without zero-point or spin–orbit terms. In r²SCAN those are a mean of 0.36 eV (6%) off, and the differences between elements 0.51 eV (25%), of which 94% have the right sign. The three thresholds meet the marks that were set beforehand, but those differences miss theirs, of 20%, so a comparison between elemental solids is rough. W's own cohesive energy is 8.06 eV, 9.4% under the measured one (Kittel, 2005). Its bonds to other elements weren't checked.", "slab": "W₆₀H₁₈, over 85 Å². The slab was cut from the bulk crystal, with 5 atomic layers. The lowest 2 are held at the bulk's places. The modified layer is the lowest, in r²SCAN+rVV10 in our DFT code, of those that learned potentials proposed after 24,427 trial structures. A plasma leaves a layer that is less ordered, and often thicker. Its lattice is r²SCAN+rVV10's, from our DFT code. Its free atoms were relaxed in r²SCAN in VASP, to a largest force of 0.04 eV/Å.", "threshold_in_r²SCAN": {"eV": 10.5, "between_eV": [10.26, 10.82], "found": "as the middle of those two kicks, to within 2.7%", "the_W_leaves_just_above_it_as": "WH₄"}, "the_kicked_atoms": {"about": "In r²SCAN, before the kick. Bonds are judged by distance, up to 1.25 times the covalent radii's sum, but none is counted between a compound's cations, and only one for an H on a non-metal. Bader's charges scatter by about 0.1 e between like atoms.", "kicked_mass_Da": 183.8, "depth_of_the_W_under_the_highest_atom_Å": 1.21, "bonds_to_the_rest_Å": {"W–W": [2.74, 2.74, 2.74, 2.74, 2.83, 2.83, 3.18, 3.18, 3.23, 3.23], "W–H": [1.92, 1.92, 1.92, 1.92]}, "in_the_way": "Going straight, a kicked W would pass 1.49 Å from H 42. They're 1.92 Å apart at rest, and their covalent radii sum to 1.93. That atom is carried off too.", "Bader_charges_e": {"the_kicked_W": 0.56, "mean_of_the_atoms_that_hold_it": {"H": -0.32, "W": 0.28}}}, "frozen_removal_energy": {"about": "The energy to take the kicked atoms far away with every atom frozen, theirs and the slab's, as single points on the r²SCAN structure. The slab and the free atoms are each neutral, and each the lowest that a few starting spins led to. The other methods start from r²SCAN's electronic states, and only rVV10 has long-range dispersion. Nothing relaxes, so it's more than a desorption energy.", "eV": {"r²SCAN": 11.85, "r²SCAN+rVV10": 12.24, "PBEsol": 13.11, "RPBE": 11.11}, "the_methods": "agree that it costs energy", "spread_eV": 2.0, "spread_%_of_r²SCAN's": 16.9, "moments_in_r²SCAN_μB": {"free W": 6, "the slab that is left": 0.01}, "note": "That is r²SCAN's lowest state of the free atom, but the real one's has 4 unpaired electrons, by ASE's table."}, "trials_in_r²SCAN": [{"kick_eV": 10.26, "outcome": "the W turned back", "after_fs": 249, "steps_calculated": 122, "highest_rise_Å": 3.14, "gained_by_changes_of_spin_state_eV": 0.02, "drift_of_the_total_energy_%_of_the_kick": 0.0}, {"kick_eV": 10.82, "outcome": "WH₄ leaves", "after_fs": 481, "steps_calculated": 271, "highest_rise_Å": 5.08, "kinetic_energy_along_the_normal_eV": 0.37, "binding_that_remains_eV": 0.02, "spare_eV": 0.34, "gained_by_changes_of_spin_state_eV": 0.04, "drift_of_the_total_energy_%_of_the_kick": 0.2}, {"kick_eV": 16.89, "outcome": "WH₄ leaves", "after_fs": 162, "steps_calculated": 89, "highest_rise_Å": 4.99, "kinetic_energy_along_the_normal_eV": 6.43, "binding_that_remains_eV": 0.06, "spare_eV": 6.35, "gained_by_changes_of_spin_state_eV": 0.01, "drift_of_the_total_energy_%_of_the_kick": 0.2}], "the_slowest_flight_that_left": {"about": "In r²SCAN, after the kick of 10.82 eV. The rise, the kinetic energy and the pull are along the normal, for the centre of mass of the kicked atoms with any ligands that hung on them, less any that have broken away. Their moment is that within the PAW spheres, which hold only part of it.", "columns": ["fs", "rise_Å", "kinetic_energy_eV", "the_cell's_potential_energy_eV", "pull_back_eV_per_Å", "moment_μB"], "rows": [[16.19, 0.53, 9.33, 1.32, 3.34, 0.0], [33.79, 1.05, 7.6, 3.09, 3.72, 1.35], [51.39, 1.52, 6.06, 4.47, 3.17, 2.53], [73.39, 2.04, 4.37, 6.05, 3.35, 3.02], [99.79, 2.54, 2.58, 7.81, 3.38, 3.01], [137.19, 3.02, 0.9, 9.53, 3.61, 2.63], [216.29, 3.5, 0.19, 10.09, 0.74, 1.89], [308.64, 4.01, 0.39, 9.11, -0.3, 1.84], [387.36, 4.51, 0.37, 9.42, -0.47, 1.86], [468.47, 5.01, 0.31, 8.52, -0.93, 1.92]], "hardest_pull_eV_per_Å": 3.89, "at_a_rise_of_Å": 2.26, "as_WH₄_comes_clear": {"angle_from_the_normal_deg": 1, "kinetic_energy_of_its_sideways_motion_eV": 0.0, "kinetic_energy_of_its_rotation_and_vibration_eV": 0.45, "kinetic_energy_of_the_slab_eV": 1.14, "largest_move_of_an_atom_of_the_slab_Å": 2.74}}, "least_energy_of_a_particle_that_could_give_the_kick": {"about": "By the kinematics of one elastic head-on collision, from the r²SCAN threshold. They hold only for one direct hit from behind the atom, as by an electron that has crossed a thin foil, and aren't thresholds for a plasma's ions.", "an_ion_eV": {"He": 126.0, "Ne": 29.6, "Ar": 18.0, "Kr": 12.3, "Xe": 10.8}, "an_electron_keV": 568.0}, "tests_of_the_method": {"The frozen removal energy in r²SCAN on a shifted 4×4 mesh": {"eV": 11.78, "difference_eV": -0.07, "difference_%": -0.6}}, "structure": {"about": "In Å, with atoms counted from 0.", "cell": [[10.485, 0.0, 0.0], [-3.813, 8.088, 0.0], [0.0, 0.0, 24.3]], "symbols": ["W", "W", "W", "W", "W", "W", "W", "W", "W", "W", "W", "W", "W", "W", "W", "W", "W", "W", "W", "W", "W", "W", "W", "W", "W", "W", "W", "W", "W", "W", "W", "W", "W", "W", "W", "W", "W", "W", "W", "W", "W", "W", "H", "H", "H", "H", "H", "H", "H", "H", "H", "W", "W", "W", "W", "W", "W", "W", "W", "W", "W", "W", "W", "W", "W", "W", "W", "W", "W", "H", "H", "H", "H", "H", "H", "H", "H", "H"], "positions": [[-0.477, 4.718, 2.0], [0.0, 7.414, 2.0], [1.43, 0.674, 2.0], [1.906, 3.37, 2.0], [2.383, 6.066, 2.0], [4.289, 2.022, 2.0], [4.766, 4.718, 2.0], [5.242, 7.414, 2.0], [6.672, 0.674, 2.0], [7.149, 3.37, 2.0], [-2.86, 6.066, 2.0], [-0.953, 2.022, 2.0], [0.953, 5.392, 4.235], [5.242, 0.0, 4.235], [2.86, 1.348, 4.235], [3.336, 4.044, 4.235], [3.813, 6.74, 4.235], [5.719, 2.696, 4.235], [6.196, 5.392, 4.235], [0.0, 0.0, 4.235], [8.102, 1.348, 4.235], [-1.906, 4.044, 4.235], [-1.43, 6.74, 4.235], [0.477, 2.696, 4.235], [2.383, 6.066, 6.462], [6.672, 0.674, 6.488], [4.289, 2.022, 6.485], [4.766, 4.718, 6.489], [5.242, 7.414, 6.485], [7.149, 3.37, 6.462], [3.81, 6.739, 8.723], [8.087, 1.382, 8.71], [5.722, 2.697, 8.723], [6.21, 5.358, 8.71], [0.003, 0.001, 8.723], [-1.909, 4.043, 8.723], [5.242, 7.414, 10.762], [-0.953, 2.022, 10.957], [7.149, 3.37, 11.077], [-2.86, 6.066, 10.949], [1.43, 0.674, 11.077], [-0.477, 4.718, 10.762], [-2.821, 4.767, 12.281], [3.794, 5.576, 12.284], [6.632, 1.974, 12.281], [0.018, 1.164, 12.284], [-2.074, 0.699, 11.907], [0.167, 3.345, 11.907], [-4.599, 6.041, 11.907], [2.898, 7.463, 12.281], [-1.925, 2.881, 12.284], [7.625, 6.066, 6.488], [11.915, 0.674, 6.462], [9.532, 2.022, 6.489], [10.008, 4.718, 6.485], [10.485, 7.414, 6.489], [12.391, 3.37, 6.488], [9.041, 6.774, 8.71], [13.342, 1.347, 8.723], [10.976, 2.662, 8.71], [11.441, 5.393, 8.723], [5.257, -0.034, 8.71], [3.322, 4.078, 8.71], [10.485, 7.414, 10.957], [4.289, 2.022, 10.762], [12.391, 3.37, 10.949], [2.383, 6.066, 11.077], [6.672, 0.674, 10.949], [4.766, 4.718, 10.957], [1.866, 4.67, 12.281], [9.364, 6.091, 11.907], [12.43, 2.071, 12.281], [4.933, 0.649, 11.907], [2.841, 0.184, 12.284], [5.737, 3.86, 12.284], [0.972, 6.556, 12.284], [7.585, 7.366, 12.281], [3.645, 3.395, 11.907]], "held_atoms": [0, 1, 2, 3, 4, 5, 6, 7, 8, 9, 10, 11, 12, 13, 14, 15, 16, 17, 18, 19, 20, 21, 22, 23], "kicked_atoms": [38], "direction_of_the_kick": [0, 0, 1], "moves_of_over_0.2_Å_by_the_end_of_the_trial_at_10.82_eV": {"W 37": [0.12, -0.01, -0.24], "W 38": [-0.01, 0.02, 5.08], "W 39": [0.1, 0.06, -0.21], "W 40": [0.15, 0.08, -0.11], "H 42": [-0.13, -1.4, 2.22], "H 43": [0.15, 0.31, -0.32], "H 44": [0.12, -0.21, 4.46], "H 45": [-0.2, -0.59, -0.43], "H 46": [-0.85, 1.6, -1.76], "H 47": [-1.0, -0.03, 0.15], "H 48": [0.78, -1.82, -1.9], "H 49": [1.57, 1.54, -0.59], "H 50": [-0.5, -0.02, 5.16], "W 66": [-0.14, -0.1, -0.11], "W 67": [-0.08, -0.05, -0.22], "W 68": [-0.13, 0.01, -0.24], "H 70": [-0.73, -0.91, 0.1], "H 72": [0.74, 0.93, 0.09], "H 73": [-0.18, -0.26, -0.04], "H 74": [0.18, 0.63, 4.3], "H 75": [0.19, 0.27, -0.05], "H 76": [-1.52, -1.58, -0.58], "H 77": [0.98, 0.04, 0.16]}}, "run_times": ["r²SCAN relaxation in VASP (78 atoms): 794 s on 32 vCPUs (Intel Xeon).", "single point in VASP (r²SCAN), 6 runs (73 to 78 atoms): 161 to 768 s each on 32 vCPUs (AMD EPYC, Intel Xeon).", "single points of a free atom or molecule in VASP, in several spin states (r²SCAN), 3 runs (1 to 5 atoms): 195 to 588 s each on 16 vCPUs (AMD EPYC, Intel Xeon).", "a leg of a r²SCAN trajectory in VASP, 13 runs (78 atoms): 1,858 to 4,907 s each on 32 vCPUs (AMD EPYC, Intel Xeon).", "single points in VASP (r²SCAN, r²SCAN+rVV10, PBEsol, RPBE), 2 runs (77 to 78 atoms): 246 to 341 s each on 32 vCPUs (AMD EPYC).", "single points of a free atom or molecule in VASP, in several spin states (r²SCAN, r²SCAN+rVV10, PBEsol, RPBE) (1 atoms): 1,094 s on 16 vCPUs (AMD EPYC).", "r²SCAN single point in VASP, with Bader's charges by critic2 (78 atoms): 178 s on 32 vCPUs (AMD EPYC)."]}